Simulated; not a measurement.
{"defect": "a vacancy of Ga", "place": "6.1 Å into the Al₀.₂₅Ga₀.₇₅N from interface 2, the N face, (000-1), of GaN against Al₀.₂₅Ga₀.₇₅N", "stack": "Al₀.₂₅Ga₀.₇₅N on GaN(0001)", "series": ["the Ga vacancy in a stack of Al₀.₂₅Ga₀.₇₅N on GaN(0001), by its depth at interface 2, the N face, (000-1), of GaN against Al₀.₂₅Ga₀.₇₅N"], "model": "The clean cell has 320 atoms and is 12.7 × 11.0 Å in the plane. It repeats 13 Å of GaN and 13 Å of Al₀.₂₅Ga₀.₇₅N, with no vacuum. The cell is a coherent (0001) superlattice of 13 Å of GaN and 13 Å of Al₀.₂₅Ga₀.₇₅N, with GaN's r²SCAN lattice constant in the plane (a = 3.184 Å). The Al₀.₂₅Ga₀.₇₅N is stretched by 0.7%. An alloy is ordered, so that each site's four neighbours have their sublattice's mean composition, and its band edges differ somewhat from a random one's. The stack has no carriers to screen its interfaces' polarisation charges, so each layer has a field, and there is no electron gas. It was built from the ideal lattices, and r²SCAN relaxed its atoms and its period.", "method": "Plane-wave PAW DFT in our DFT code, with waves that fade out about a cutoff of 510 eV and end at 561, the one k-point (¼, ¼, ¼) and 0.01 eV of Gaussian smearing. The meta-GGA r²SCAN and the screened hybrid HSE06 each relaxed all the atoms, at a fixed lattice. The learned potential PET-MAD, which knows no charge, relaxed 86 starts near this site and proposed 32 forms. Rough neutral single points, and then the relaxed states' orbitals, suggested which charges could be stable with the Fermi level between about -0.3 and 3.5 eV on HSE06's scale below. No charge past ±4 was tried, nor past ±2 in a cell that differs from the clean one only by an O atom or an added H. r²SCAN relaxed the likeliest forms, and some that were built by rule, with the charge +4, +3, +2, +1, 0, −1, −2 or −3. In each charge that it held, it also relaxed any new form among the lowest two that another learned potential found from those forms and 32 or more distortions. That search had two rounds, whose starts and forms are counted together, repeats included. The second had more and other distortions, and handed up to twice as many forms to r²SCAN. HSE06 relaxed the lowest of them and further starts, with the charge +4, +3, +2, +1, 0, −1, −2 or −3. Each charge's lowest state was then solved again, in every functional, with a free spin and a search for lower electronic states. A charge counts only if it stays at the defect. Its periodic images are removed by this study's own solution of Komsa and Pasquarello's model, with a Gaussian charge and a fitted dipole between layers of calculated permittivity, lined up at the far atoms. As a check, HSE06 relaxed each state again in a cell of twice the area, without that search. A layer's band edges are calculated apart, in the same functional on a k-mesh, and lined up by the potential at its inner atoms. They are the bulk material's, and lack a thin layer's confinement, though a monolayer's are those of the lone sheet. A crystal's have r²SCAN's shift from spin–orbit coupling, which nothing else has, and a glass's lie in the tails of its bands. No energy has vibrations or temperature.", "known_errors": "Against 10 measured levels of dangling bonds at Si and SiC under SiO₂, HSE06 was 0.58 eV off on average (28% of the gap). That failed our check, as it did no better between like cases than predicting no change. On Si its +1/0 levels were on average 0.31 eV too low (28%), and its 0/−1 levels 0.13 eV too high (12%). On SiC those of a C adatom over a second-layer C, which may not be the measured centre, were 2.01 eV too high (62%). Against 46 measured levels of main-group defects in bulk crystals, placed in the middle of such stacks' channels, HSE06 gave a value for 43, and was 0.13 eV off on average (7% of the gap). That missed our marks, but beat predicting no change between like cases. Against 24 measured levels of transition metals placed likewise, HSE06 was 0.18 eV off on average (13% of the gap). That passed our check. Against 7 measured valence offsets of heterojunctions, HSE06 was 0.12 eV off on average (23% of their size). That missed our marks, but beat predicting no change between like cases. HSE06's isotropic hyperfine couplings were a median of 22% from 9 measured ones. That missed our marks, but beat predicting no change between like cases. A 4×4 k-mesh moved r²SCAN's formation energies of seven defects by up to 0.03 eV (about 1%) in a stack on Si that is 12 Å wide, and a Si vacancy's by 0.18 eV (about 5%) in one of 11 Å. The search for forms had one round unless the method says two, and it can miss a lower one, above all in a glass. After one round, a harder search put some charge over 0.1 eV lower in r²SCAN in 18 of 70 random defects, by 0.55 eV on average (19% of those formation energies) and up to 1.3. After two, a third round did so in 8 of 50 others, by 0.47 eV on average (23% of those formation energies) and up to 1.0. A state with fewer than two unpaired electrons had our DFT code's light search for lower electronic states, and its standard one lowered none of 180 such states. In 139 defects, VASP's r²SCAN levels on the same structures differed by 0.02 eV on average (0.8% of the first layer's HSE06 gap).", "notes": ["In HSE06's charge +4, +3 and +2 a neighbouring N has moved into the vacant site and left its own, which makes another defect. So a level between such a charge and another joins two different defects.", "In HSE06 these atoms have left their sites in the clean stack, by up to 3.4 Å: in charge +4, +3 and +2, N225. The energies and levels of such a charge include that rearrangement.", "A cell of twice the area moves HSE06's energy of charge +4 by +0.16 eV and +3 by +0.16 eV, so the values aren't converged to better than that.", "HSE06's charge +1 has opposed spins, and is a broken-symmetry state.", "At a level outside the gap of GaN, one of the two charges would in time give its carrier to those bands. It stays at the defect here, since this thin cell's gap is wider or its own atoms hold it."], "conventions": "Edges, levels and orbitals count from each functional's own valence edge of GaN, where that layer comes nearest to the defect. A formation energy has the Fermi level there, and exchanges atoms with α-Ga. A solid element has its r²SCAN structure, a dense k-mesh, and no spin unless it's Cr, Mn, Fe, Co or Ni. A hybrid's energy for a metal is a doubtful zero, as the program often warned there of an unstable state, and its search lowered Co and Ni by 0.1 to 0.3 eV an atom. Atoms keep their numbers in the clean stack. The near atoms' places count from the defect's centre, with z across the layers. Each is at its periodic image nearest that, so a bond may cross the cell's edge. An IAO charge is an atom's charge in our DFT code's intrinsic atomic orbitals. A distortion includes any shift of whole layers against each other, which so small a cell can exaggerate.", "the_site_in_the_clean_stack_in_HSE06": {"atoms": [{"atom": "Ga245", "bonds_angstrom": ["N 1.950", "N 1.956", "N 1.956", "N 1.959"], "bond_angles_degrees": [108.4, 108.4, 109.2, 109.2, 109.3, 112.2], "iao_charge": 0.85}], "distances_between_its_neighbours_angstrom": [3.18, 3.18, 3.18, 3.18, 3.19, 3.25]}, "band_edges_eV": {"HSE06": {"GaN": {"valence": 0.0, "conduction": 3.21}, "Al₀.₂₅Ga₀.₇₅N": {"valence": -0.27, "conduction": 3.45}}, "HISS": {"GaN": {"valence": 0.0, "conduction": 4.06}, "Al₀.₂₅Ga₀.₇₅N": {"valence": -0.3, "conduction": 4.3}}, "TASK": {"GaN": {"valence": 0.0, "conduction": 3.11}, "Al₀.₂₅Ga₀.₇₅N": {"valence": -0.28, "conduction": 3.4}}, "r²SCAN": {"GaN": {"valence": 0.0, "conduction": 2.36}, "Al₀.₂₅Ga₀.₇₅N": {"valence": -0.26, "conduction": 2.63}}, "G₀W₀ from HSE06, in the bulk crystal, on HSE06's scale, with no like correction to the defect's levels": {"known_error": "G₀W₀'s edges aren't shown to be better than the hybrids'. It has no vertex terms or vibrations, its gap of Si is 1.41 eV, or 26% over the 1.12 measured at room temperature, and a start from r²SCAN made seven crystals' gaps 6 to 15% narrower.", "GaN": {"valence": -0.8, "conduction": 3.11}, "Al₀.₂₅Ga₀.₇₅N": {"valence": -1.1, "conduction": 3.38}}}, "lowest held charges as the Fermi level rises through the gap of GaN": {"HSE06": ["+3", "0", "−1", "−2", "−3"], "HISS": ["+4", "+3", "+1", "0", "−1", "−2", "−3"], "TASK": ["0", "−1", "−2", "−3"], "r²SCAN": ["0", "−1", "−2", "−3"]}, "charge_transition_levels": [{"charges": "+4/+3", "eV": {"HSE06": -0.02, "HISS": 0.41, "TASK": -0.58, "r²SCAN": -0.53}, "against GaN": {"under the valence edge": ["HSE06", "TASK", "r²SCAN"], "in the gap": ["HISS"]}, "in_HSE06": {"both_charges_can_be_the_lowest": true, "mass_weighted_distortion_angstrom_root_u": 1.9, "from the edges of GaN, eV": {"over_valence": -0.02, "under_conduction": 3.24}, "from the edges of Al₀.₂₅Ga₀.₇₅N, eV": {"over_valence": 0.24, "under_conduction": 3.47}, "at the fixed atoms of charge +4": {"vertical_level_eV": 0.7, "relaxation_energy_eV": 0.72}, "eV in a cell of twice the area": -0.02}}, {"charges": "+3/+2", "eV": {"HSE06": 0.96, "HISS": 1.29, "TASK": 0.42, "r²SCAN": 0.36}, "against GaN": {"in the gap": ["HSE06", "HISS", "TASK", "r²SCAN"]}, "in_HSE06": {"both_charges_can_be_the_lowest": false, "mass_weighted_distortion_angstrom_root_u": 4.2, "note": "The two charges differ in their bonds, so the distortion and any relaxation energy include that rebonding, which may have a barrier.", "from the edges of GaN, eV": {"over_valence": 0.96, "under_conduction": 2.25}, "from the edges of Al₀.₂₅Ga₀.₇₅N, eV": {"over_valence": 1.23, "under_conduction": 2.48}, "at the fixed atoms of charge +3": {"vertical_level_eV": 2.05, "relaxation_energy_eV": 1.08}, "at the fixed atoms of charge +2": {"vertical_level_eV": -0.17, "relaxation_energy_eV": 1.13}, "eV in a cell of twice the area": 0.93}}, {"charges": "+3/0", "eV": {"HSE06": 0.71, "HISS": 0.96, "TASK": -0.02, "r²SCAN": -0.04}, "against GaN": {"in the gap": ["HSE06", "HISS"], "under the valence edge": ["TASK", "r²SCAN"]}, "in_HSE06": {"both_charges_can_be_the_lowest": true, "mass_weighted_distortion_angstrom_root_u": 11.6, "note": "The two charges differ in their bonds, so the distortion and any relaxation energy include that rebonding, which may have a barrier.", "from the edges of GaN, eV": {"over_valence": 0.71, "under_conduction": 2.5}, "from the edges of Al₀.₂₅Ga₀.₇₅N, eV": {"over_valence": 0.98, "under_conduction": 2.74}, "eV in a cell of twice the area": 0.65}}, {"charges": "+2/+1", "eV": {"HSE06": 0.56, "HISS": 0.26, "TASK": -0.41, "r²SCAN": -0.41}, "against GaN": {"in the gap": ["HSE06", "HISS"], "under the valence edge": ["TASK", "r²SCAN"]}, "in_HSE06": {"both_charges_can_be_the_lowest": false, "mass_weighted_distortion_angstrom_root_u": 11.0, "note": "The two charges differ in their bonds, so the distortion and any relaxation energy include that rebonding, which may have a barrier.", "from the edges of GaN, eV": {"over_valence": 0.56, "under_conduction": 2.65}, "from the edges of Al₀.₂₅Ga₀.₇₅N, eV": {"over_valence": 0.83, "under_conduction": 2.89}, "at the fixed atoms of charge +2": {"vertical_level_eV": 2.69, "relaxation_energy_eV": 2.13}, "eV in a cell of twice the area": 0.42}}, {"charges": "+1/0", "eV": {"HSE06": 0.6, "HISS": 1.33, "TASK": -0.08, "r²SCAN": -0.07}, "against GaN": {"in the gap": ["HSE06", "HISS"], "under the valence edge": ["TASK", "r²SCAN"]}, "in_HSE06": {"both_charges_can_be_the_lowest": false, "mass_weighted_distortion_angstrom_root_u": 1.4, "from the edges of GaN, eV": {"over_valence": 0.6, "under_conduction": 2.61}, "from the edges of Al₀.₂₅Ga₀.₇₅N, eV": {"over_valence": 0.87, "under_conduction": 2.84}, "at the fixed atoms of charge +1": {"vertical_level_eV": 0.97, "relaxation_energy_eV": 0.37}, "at the fixed atoms of charge 0": {"vertical_level_eV": 0.24, "relaxation_energy_eV": 0.36}, "eV in a cell of twice the area": 0.61}}, {"charges": "0/−1", "eV": {"HSE06": 1.32, "HISS": 1.58, "TASK": 0.79, "r²SCAN": 0.86}, "against GaN": {"in the gap": ["HSE06", "HISS", "TASK", "r²SCAN"]}, "in_HSE06": {"both_charges_can_be_the_lowest": true, "mass_weighted_distortion_angstrom_root_u": 2.0, "from the edges of GaN, eV": {"over_valence": 1.32, "under_conduction": 1.89}, "from the edges of Al₀.₂₅Ga₀.₇₅N, eV": {"over_valence": 1.58, "under_conduction": 2.13}, "at the fixed atoms of charge 0": {"vertical_level_eV": 1.91, "relaxation_energy_eV": 0.59}, "at the fixed atoms of charge −1": {"vertical_level_eV": 0.78, "relaxation_energy_eV": 0.54}, "eV in a cell of twice the area": 1.31}}, {"charges": "−1/−2", "eV": {"HSE06": 1.67, "HISS": 2.09, "TASK": 1.16, "r²SCAN": 1.22}, "against GaN": {"in the gap": ["HSE06", "HISS", "TASK", "r²SCAN"]}, "in_HSE06": {"both_charges_can_be_the_lowest": true, "mass_weighted_distortion_angstrom_root_u": 1.6, "from the edges of GaN, eV": {"over_valence": 1.67, "under_conduction": 1.55}, "from the edges of Al₀.₂₅Ga₀.₇₅N, eV": {"over_valence": 1.93, "under_conduction": 1.78}, "at the fixed atoms of charge −1": {"vertical_level_eV": 2.29, "relaxation_energy_eV": 0.62}, "at the fixed atoms of charge −2": {"vertical_level_eV": 1.13, "relaxation_energy_eV": 0.54}, "eV in a cell of twice the area": 1.71}}, {"charges": "−2/−3", "eV": {"HSE06": 2.09, "HISS": 2.56, "TASK": 1.58, "r²SCAN": 1.61}, "against GaN": {"in the gap": ["HSE06", "HISS", "TASK", "r²SCAN"]}, "in_HSE06": {"both_charges_can_be_the_lowest": true, "mass_weighted_distortion_angstrom_root_u": 1.6, "from the edges of GaN, eV": {"over_valence": 2.09, "under_conduction": 1.12}, "from the edges of Al₀.₂₅Ga₀.₇₅N, eV": {"over_valence": 2.35, "under_conduction": 1.36}, "at the fixed atoms of charge −2": {"vertical_level_eV": 2.81, "relaxation_energy_eV": 0.73}, "at the fixed atoms of charge −3": {"vertical_level_eV": 1.53, "relaxation_energy_eV": 0.56}, "eV in a cell of twice the area": 2.08}}], "U = E(q+1) + E(q−1) − 2E(q), in eV, by q": {"+3": {"HSE06": 0.99, "HISS": 0.88, "TASK": 1.01, "r²SCAN": 0.89}, "+2": {"HSE06": -0.4, "HISS": -1.02, "TASK": -0.83, "r²SCAN": -0.77}, "+1": {"HSE06": 0.04, "HISS": 1.06, "TASK": 0.33, "r²SCAN": 0.34}, "0": {"HSE06": 0.71, "HISS": 0.26, "TASK": 0.86, "r²SCAN": 0.92}, "−1": {"HSE06": 0.35, "HISS": 0.51, "TASK": 0.38, "r²SCAN": 0.36}, "−2": {"HSE06": 0.42, "HISS": 0.47, "TASK": 0.42, "r²SCAN": 0.39}}, "charge_states": [{"charge": "+4", "formation_energy_eV": {"HSE06": 5.75, "HISS": 4.84, "r²SCAN": 8.09}, "in_HSE06": {"net_spin_moment_mu_B": 1, "atoms": [{"atom": "N225", "bonds_angstrom": {"Al244": 1.878, "Ga251": 1.937, "Ga224": 1.953}, "bond_angles_degrees": [113.5, 114.9, 119.4], "iao_charge": -0.63, "iao_charge_in_the_clean_stack": -0.91}, {"atom": "N233", "bonds_angstrom": {"N261": 1.393, "Al241": 2.003, "Ga254": 2.08, "Ga217": 2.148}, "bond_angles_degrees": [100.0, 100.7, 103.0, 108.4, 118.8, 123.9], "iao_charge": -0.56, "iao_charge_in_the_clean_stack": -0.91}, {"atom": "N240", "bonds_angstrom": {"N261": 1.263, "Ga281": 2.044, "Al273": 2.092}, "bond_angles_degrees": [109.8, 117.3, 118.8], "iao_charge": -0.39, "iao_charge_in_the_clean_stack": -0.91}, {"atom": "N261", "bonds_angstrom": {"N240": 1.263, "N233": 1.393}, "bond_angles_degrees": [120.7], "iao_charge": 0.08, "iao_charge_in_the_clean_stack": -0.91}, {"atom": "Al209", "bonds_angstrom": {"N205": 1.838, "N197": 1.839, "N201": 1.841, "N161": 2.231}, "bond_angles_degrees": [94.2, 94.4, 94.5, 119.0, 119.2, 120.1], "iao_charge": 1.13, "iao_charge_in_the_clean_stack": 1.08}, {"atom": "Ga224", "bonds_angstrom": {"N197": 1.929, "N196": 1.934, "N203": 1.938, "N225": 1.953}, "bond_angles_degrees": [102.5, 104.7, 110.4, 111.8, 112.9, 114.0], "iao_charge": 0.87, "iao_charge_in_the_clean_stack": 0.85}, {"atom": "Ga249", "bonds_angstrom": {"N229": 1.867, "N238": 1.872, "N265": 1.877}, "bond_angles_degrees": [115.3, 115.5, 121.9], "iao_charge": 0.9, "iao_charge_in_the_clean_stack": 0.85}, {"atom": "Ga253", "bonds_angstrom": {"N232": 1.866, "N234": 1.87, "N269": 1.878}, "bond_angles_degrees": [115.8, 116.4, 122.1], "iao_charge": 0.92, "iao_charge_in_the_clean_stack": 0.85}], "distances_across_the_defect_angstrom": {"N240–N261": 1.26, "N233–N261": 1.39, "N233–N240": 2.31, "N225–N261": 2.94, "N225–N240": 3.39, "N225–N233": 3.4}, "new_bonds_angstrom": {"N161–Al209": 2.23, "Ga224–N225": 1.95, "N225–Al244": 1.88, "N225–Ga251": 1.94, "N233–N261": 1.39, "N240–N261": 1.26, "N240–Al273": 2.09, "N240–Ga281": 2.04}, "broken_bonds_angstrom": {"Al209–N225": 4.32, "Ga224–N240": 4.73, "N225–Ga249": 5.52, "N225–Ga253": 4.05, "N240–Al244": 4.0, "N240–Ga251": 3.88, "N261–Al273": 2.92, "N261–Ga281": 2.85, "N261–Ga288": 3.76}, "largest_move_of_a_host_atom_angstrom": {"within 5 Å": 3.42, "beyond": 0.2}, "hirshfeld_spins": {"N225": 0.75}, "hyperfine_couplings_MHz": [{"atom": "Ga251", "isotope": "Ga-69", "isotropic": -110.1, "principal_values": [-112.1, -110.3, -108.0]}, {"atom": "N225", "isotope": "N-14", "isotropic": 30.6, "principal_values": [-8.6, -8.0, 108.4]}, {"atom": "Ga224", "isotope": "Ga-69", "isotropic": -95.3, "principal_values": [-100.8, -96.7, -88.5]}, {"atom": "Al244", "isotope": "Al-27", "isotropic": -31.3, "principal_values": [-33.0, -32.3, -28.8]}], "localised_orbitals": [{"eV": 0.57, "spin": "down", "filling": 0.0, "share_on_the_near_atoms": 0.83, "largest_shares": {"N225": 0.66}}, {"eV": 1.42, "spin": "up", "filling": 0.0, "share_on_the_near_atoms": 0.82, "largest_shares": {"N261": 0.32, "N240": 0.23, "N233": 0.08, "Ga288": 0.06}}, {"eV": 1.45, "spin": "down", "filling": 0.0, "share_on_the_near_atoms": 0.81, "largest_shares": {"N261": 0.3, "N240": 0.21, "N233": 0.07, "Ga288": 0.07}}], "included_correction_for_periodic_images_eV": 1.37, "near_atoms_angstrom": {"N261": [0.21, -0.65, 0.22], "N240": [0.15, -0.47, 1.46], "N233": [1.43, -0.92, -0.41], "N225": [-0.03, 2.13, -0.71], "Ga217": [1.51, -0.91, -2.55], "Al273": [-1.61, -0.99, 2.48], "N197": [-0.03, 0.02, -3.18], "Ga254": [3.21, 0.04, 0.06], "Ga224": [-0.02, 1.87, -2.64], "Ga251": [1.65, 2.79, -0.01], "Al244": [-1.64, 2.8, -0.01], "Ga281": [1.78, -1.02, 2.57], "Al241": [1.61, -2.87, 0.04], "Ga288": [0.02, 2.19, 2.66], "Ga249": [-1.57, -3.11, 0.09], "Ga253": [-3.49, 0.19, 0.08], "N269": [-3.11, -0.02, 1.9], "N232": [-3.16, 1.88, -0.64], "N265": [-1.58, -2.78, 1.94], "N229": [0.05, -3.69, -0.62], "Al209": [-1.62, -0.91, -3.33], "N201": [-1.6, -2.74, -3.18], "N205": [-3.2, 0.01, -3.19], "N203": [1.59, 2.8, -3.18], "N196": [-1.61, 2.77, -3.27], "N238": [-3.21, -3.64, -0.63], "N234": [-4.79, -0.95, -0.63], "N161": [-1.6, -0.91, -5.56]}}, "change of HSE06's formation energy in a cell of twice the area, eV": 0.16, "higher_forms_without_the_electronic_search": {"r²SCAN": [{"eV_higher": 0.26, "net_spin_moment_mu_B": 1, "new_bonds_angstrom": {"N225–N240": 1.41, "N240–N261": 1.28}, "broken_bonds_angstrom": {"Ga224–N240": 3.74, "N240–Al244": 3.12, "N240–Ga251": 3.79, "N261–Ga281": 2.86}}, {"eV_higher": 0.41, "net_spin_moment_mu_B": 1, "new_bonds_angstrom": {"N225–N233": 1.45, "N233–N240": 1.47, "N233–N261": 1.44}, "broken_bonds_angstrom": {"Ga217–N233": 3.99, "N233–Al241": 3.95, "N233–Ga254": 3.93}}, {"eV_higher": 0.44, "net_spin_moment_mu_B": 1, "new_bonds_angstrom": {"N225–N240": 1.46, "N233–N240": 1.47, "N240–N261": 1.44}, "broken_bonds_angstrom": {"Ga224–N240": 3.99, "N240–Al244": 3.94, "N240–Ga251": 3.92}}]}}, {"charge": "+3", "formation_energy_eV": {"HSE06": 5.72, "HISS": 5.24, "r²SCAN": 7.56}, "in_HSE06": {"net_spin_moment_mu_B": 0, "atoms": [{"atom": "N225", "bonds_angstrom": {"Al244": 1.8, "Ga251": 1.864, "Ga224": 1.873}, "bond_angles_degrees": [109.7, 111.6, 116.3], "iao_charge": -1.0, "iao_charge_in_the_clean_stack": -0.91}, {"atom": "N233", "bonds_angstrom": {"N261": 1.397, "Al241": 1.989, "Ga254": 2.077, "Ga217": 2.143}, "bond_angles_degrees": [99.0, 100.2, 103.5, 109.3, 118.6, 124.5], "iao_charge": -0.56, "iao_charge_in_the_clean_stack": -0.91}, {"atom": "N240", "bonds_angstrom": {"N261": 1.263, "Ga281": 2.029, "Al273": 2.061}, "bond_angles_degrees": [111.1, 117.0, 118.1], "iao_charge": -0.39, "iao_charge_in_the_clean_stack": -0.91}, {"atom": "N261", "bonds_angstrom": {"N240": 1.263, "N233": 1.397}, "bond_angles_degrees": [120.5], "iao_charge": 0.1, "iao_charge_in_the_clean_stack": -0.91}, {"atom": "Al209", "bonds_angstrom": {"N197": 1.828, "N205": 1.837, "N201": 1.84, "N161": 2.314}, "bond_angles_degrees": [92.7, 92.8, 92.9, 119.5, 119.9, 119.9], "iao_charge": 1.13, "iao_charge_in_the_clean_stack": 1.08}, {"atom": "Ga224", "bonds_angstrom": {"N225": 1.873, "N196": 1.969, "N203": 1.973, "N197": 1.975}, "bond_angles_degrees": [106.7, 108.3, 108.6, 109.2, 110.2, 113.6], "iao_charge": 0.86, "iao_charge_in_the_clean_stack": 0.85}, {"atom": "Ga249", "bonds_angstrom": {"N229": 1.864, "N238": 1.874, "N265": 1.88}, "bond_angles_degrees": [114.7, 115.7, 122.0], "iao_charge": 0.9, "iao_charge_in_the_clean_stack": 0.85}, {"atom": "Ga253", "bonds_angstrom": {"N232": 1.861, "N234": 1.877, "N269": 1.883}, "bond_angles_degrees": [115.4, 116.2, 122.2], "iao_charge": 0.92, "iao_charge_in_the_clean_stack": 0.85}], "distances_across_the_defect_angstrom": {"N240–N261": 1.26, "N233–N261": 1.4, "N233–N240": 2.31, "N225–N261": 2.84, "N225–N240": 3.28, "N225–N233": 3.29}, "new_bonds_angstrom": {"N161–Al209": 2.31, "Ga224–N225": 1.87, "N225–Al244": 1.8, "N225–Ga251": 1.86, "N233–N261": 1.4, "N240–N261": 1.26, "N240–Al273": 2.06, "N240–Ga281": 2.03}, "broken_bonds_angstrom": {"Al209–N225": 4.22, "Ga224–N240": 4.65, "N225–Ga249": 5.37, "N225–Ga253": 3.95, "N240–Al244": 3.97, "N240–Ga251": 3.86, "N261–Al273": 2.88, "N261–Ga281": 2.84, "N261–Ga288": 3.75}, "largest_move_of_a_host_atom_angstrom": {"within 5 Å": 3.3, "beyond": 0.17}, "localised_orbitals": [{"eV": -0.53, "spin": "both", "filling": 1.0, "share_on_the_near_atoms": 0.74, "largest_shares": {"N225": 0.59}}, {"eV": 1.84, "spin": "both", "filling": 0.0, "share_on_the_near_atoms": 0.81, "largest_shares": {"N261": 0.31, "N240": 0.21, "N233": 0.07, "Ga288": 0.07}}, {"eV": 2.35, "spin": "both", "filling": 0.0, "share_on_the_near_atoms": 0.57, "largest_shares": {"Ga253": 0.22, "Ga249": 0.15, "N261": 0.08, "N234": 0.04}}], "included_correction_for_periodic_images_eV": 0.74, "near_atoms_angstrom": {"N261": [0.2, -0.7, 0.23], "N240": [0.14, -0.5, 1.48], "N233": [1.42, -0.94, -0.4], "N225": [-0.04, 2.0, -0.64], "Ga217": [1.5, -0.9, -2.54], "Al273": [-1.6, -0.99, 2.46], "Ga224": [-0.02, 1.88, -2.51], "Ga251": [1.56, 2.75, -0.05], "Al244": [-1.55, 2.76, -0.04], "N197": [-0.04, 0.03, -3.19], "Ga254": [3.19, 0.05, 0.06], "Ga281": [1.77, -1.02, 2.56], "Al241": [1.62, -2.87, 0.04], "Ga288": [0.03, 2.18, 2.63], "Ga249": [-1.56, -3.1, 0.09], "Ga253": [-3.48, 0.2, 0.07], "N269": [-3.11, -0.02, 1.9], "N232": [-3.16, 1.89, -0.63], "N265": [-1.58, -2.79, 1.94], "N229": [0.06, -3.69, -0.62], "Al209": [-1.61, -0.9, -3.27], "N201": [-1.6, -2.74, -3.18], "N205": [-3.2, 0.01, -3.19], "N203": [1.59, 2.8, -3.18], "N196": [-1.61, 2.77, -3.26], "N238": [-3.21, -3.63, -0.63], "N234": [-4.79, -0.95, -0.63], "N161": [-1.6, -0.91, -5.59]}}, "change of HSE06's formation energy in a cell of twice the area, eV": 0.16, "higher_forms_without_the_electronic_search": {"r²SCAN": [{"eV_higher": 0.23, "net_spin_moment_mu_B": 0, "new_bonds_angstrom": {"N225–N240": 1.42, "N240–N261": 1.28}, "broken_bonds_angstrom": {"Ga224–N240": 3.72, "N240–Al244": 3.09, "N240–Ga251": 3.76, "N261–Ga281": 2.83}}, {"eV_higher": 0.39, "net_spin_moment_mu_B": 0, "new_bonds_angstrom": {"N225–N233": 1.56, "N233–N240": 1.58, "N233–N261": 1.58}, "broken_bonds_angstrom": {"Ga217–N233": 3.7, "N233–Al241": 3.67, "N233–Ga254": 3.65}}, {"eV_higher": 0.43, "net_spin_moment_mu_B": 0, "new_bonds_angstrom": {"N225–N240": 1.57, "N233–N240": 1.59, "N240–N261": 1.58}, "broken_bonds_angstrom": {"Ga224–N240": 3.7, "N240–Al244": 3.66, "N240–Ga251": 3.64}}]}}, {"charge": "+2", "formation_energy_eV": {"HSE06": 6.69, "HISS": 6.53, "r²SCAN": 7.92}, "in_HSE06": {"net_spin_moment_mu_B": 1, "atoms": [{"atom": "N225", "bonds_angstrom": {"Al244": 1.799, "Ga224": 1.861, "Ga251": 1.866}, "bond_angles_degrees": [110.6, 112.3, 117.2], "iao_charge": -0.99, "iao_charge_in_the_clean_stack": -0.91}, {"atom": "N233", "bonds_angstrom": {"N261": 1.449, "Al241": 1.952, "Ga254": 2.042, "Ga217": 2.137}, "bond_angles_degrees": [99.1, 100.6, 102.6, 109.5, 118.6, 124.6], "iao_charge": -0.57, "iao_charge_in_the_clean_stack": -0.91}, {"atom": "N240", "bonds_angstrom": {"N261": 1.429, "Ga281": 1.988, "Al273": 1.99, "Ga288": 2.193}, "bond_angles_degrees": [100.2, 103.4, 107.3, 109.0, 109.5, 126.4], "iao_charge": -0.56, "iao_charge_in_the_clean_stack": -0.91}, {"atom": "N261", "bonds_angstrom": {"N240": 1.429, "N233": 1.449}, "bond_angles_degrees": [119.1], "iao_charge": -0.05, "iao_charge_in_the_clean_stack": -0.91}, {"atom": "Al209", "bonds_angstrom": {"N197": 1.824, "N205": 1.834, "N201": 1.837}, "bond_angles_degrees": [119.8, 119.9, 120.1], "iao_charge": 1.13, "iao_charge_in_the_clean_stack": 1.08}, {"atom": "Ga224", "bonds_angstrom": {"N225": 1.861, "N196": 1.972, "N203": 1.974, "N197": 1.979}, "bond_angles_degrees": [106.4, 108.0, 108.8, 109.1, 110.1, 114.3], "iao_charge": 0.85, "iao_charge_in_the_clean_stack": 0.85}, {"atom": "Ga249", "bonds_angstrom": {"N229": 1.866, "N265": 1.876, "N238": 1.895}, "bond_angles_degrees": [113.8, 116.3, 119.7], "iao_charge": 0.88, "iao_charge_in_the_clean_stack": 0.85}, {"atom": "Ga253", "bonds_angstrom": {"N232": 1.866, "N269": 1.879, "N234": 1.884}, "bond_angles_degrees": [115.3, 117.5, 121.0], "iao_charge": 0.91, "iao_charge_in_the_clean_stack": 0.85}], "distances_across_the_defect_angstrom": {"N240–N261": 1.43, "N233–N261": 1.45, "N233–N240": 2.48, "N225–N261": 2.84, "N225–N240": 3.25, "N225–N233": 3.3}, "new_bonds_angstrom": {"Ga224–N225": 1.86, "N225–Al244": 1.8, "N225–Ga251": 1.87, "N233–N261": 1.45, "N240–N261": 1.43, "N240–Al273": 1.99, "N240–Ga281": 1.99, "N240–Ga288": 2.19}, "broken_bonds_angstrom": {"Al209–N225": 4.21, "Ga224–N240": 4.69, "N225–Ga249": 5.35, "N225–Ga253": 3.97, "N240–Al244": 3.84, "N240–Ga251": 3.74, "N261–Al273": 2.77, "N261–Ga281": 2.8, "N261–Ga288": 3.25}, "largest_move_of_a_host_atom_angstrom": {"within 5 Å": 3.34, "beyond": 0.16}, "hirshfeld_spins": {"N261": 0.59, "N233": 0.1}, "hyperfine_couplings_MHz": [{"atom": "Ga288", "isotope": "Ga-69", "isotropic": 184.7, "principal_values": [170.2, 170.6, 213.2]}, {"atom": "N261", "isotope": "N-14", "isotropic": 54.1, "principal_values": [15.9, 16.1, 130.4]}, {"atom": "Al241", "isotope": "Al-27", "isotropic": 49.4, "principal_values": [45.7, 46.3, 56.2]}, {"atom": "N233", "isotope": "N-14", "isotropic": 0.6, "principal_values": [-4.7, -3.8, 10.1]}], "localised_orbitals": [{"eV": -0.34, "spin": "up", "filling": 1.0, "share_on_the_near_atoms": 0.71, "largest_shares": {"N225": 0.33, "N261": 0.11, "N240": 0.1, "N233": 0.06}}, {"eV": -0.15, "spin": "down", "filling": 1.0, "share_on_the_near_atoms": 0.78, "largest_shares": {"N225": 0.61}}, {"eV": 0.03, "spin": "up", "filling": 1.0, "share_on_the_near_atoms": 0.82, "largest_shares": {"N225": 0.28, "N261": 0.26, "N240": 0.08, "N233": 0.08}}, {"eV": 2.53, "spin": "down", "filling": 0.0, "share_on_the_near_atoms": 0.59, "largest_shares": {"Ga249": 0.18, "Ga253": 0.16, "N261": 0.13, "N238": 0.04}}, {"eV": 2.54, "spin": "up", "filling": 0.0, "share_on_the_near_atoms": 0.55, "largest_shares": {"Ga253": 0.21, "Ga249": 0.18, "N261": 0.06, "Al209": 0.05}}, {"eV": 2.78, "spin": "down", "filling": 0.0, "share_on_the_near_atoms": 0.8, "largest_shares": {"N261": 0.41, "N233": 0.07, "N240": 0.07, "Ga253": 0.06}}], "included_correction_for_periodic_images_eV": 0.32, "near_atoms_angstrom": {"N261": [0.13, -0.63, 0.3], "N240": [0.12, -0.23, 1.67], "N233": [1.4, -0.91, -0.35], "N225": [-0.03, 2.04, -0.65], "Ga217": [1.49, -0.88, -2.48], "Ga288": [0.05, 1.83, 2.43], "Al273": [-1.54, -0.96, 2.49], "Ga224": [-0.02, 1.9, -2.51], "Ga254": [3.15, 0.06, 0.07], "Al244": [-1.55, 2.77, -0.03], "N197": [-0.04, 0.04, -3.18], "Ga251": [1.57, 2.77, -0.04], "Al241": [1.59, -2.81, 0.06], "Ga281": [1.71, -1.0, 2.58], "Ga249": [-1.54, -3.03, 0.1], "Ga253": [-3.46, 0.2, 0.09], "N269": [-3.1, -0.03, 1.92], "Al209": [-1.61, -0.89, -3.23], "N229": [0.06, -3.68, -0.62], "N265": [-1.57, -2.77, 1.96], "N232": [-3.16, 1.9, -0.64], "N201": [-1.59, -2.72, -3.18], "N205": [-3.2, 0.02, -3.19], "N203": [1.59, 2.82, -3.18], "N196": [-1.61, 2.78, -3.27], "N238": [-3.19, -3.6, -0.62], "N234": [-4.79, -0.93, -0.62]}}, "change of HSE06's formation energy in a cell of twice the area, eV": 0.13, "higher_forms_without_the_electronic_search": {"r²SCAN": [{"eV_higher": 0.2, "net_spin_moment_mu_B": 1, "new_bonds_angstrom": {"N225–N240": 1.47, "N240–N261": 1.45}, "broken_bonds_angstrom": {"Ga224–N240": 3.71, "N240–Al244": 2.99, "N240–Ga251": 3.66}}, {"eV_higher": 0.31, "net_spin_moment_mu_B": 1, "new_bonds_angstrom": {"N225–N240": 1.43, "N240–N261": 1.3}, "broken_bonds_angstrom": {"Ga224–N240": 3.51, "N240–Al244": 3.09, "N240–Ga251": 3.54, "N261–Ga281": 2.65}}, {"eV_higher": 0.43, "net_spin_moment_mu_B": 1, "new_bonds_angstrom": {"N225–N240": 1.57, "N233–N240": 1.58, "N240–N261": 1.57}, "broken_bonds_angstrom": {"Ga224–N240": 3.45, "N240–Al244": 3.51, "N240–Ga251": 3.45}}]}}, {"charge": "+1", "formation_energy_eV": {"HSE06": 7.24, "HISS": 6.79, "r²SCAN": 7.51}, "in_HSE06": {"net_spin_moment_mu_B": 0, "atoms": [{"atom": "N225", "bonds_angstrom": {"Al209": 1.9, "Ga249": 1.939, "Ga253": 1.939}, "bond_angles_degrees": [114.9, 116.1, 116.1], "iao_charge": -0.63, "iao_charge_in_the_clean_stack": -0.91}, {"atom": "N233", "bonds_angstrom": {"Al241": 1.894, "Ga254": 1.942, "Ga217": 1.951}, "bond_angles_degrees": [113.3, 115.6, 118.5], "iao_charge": -0.63, "iao_charge_in_the_clean_stack": -0.91}, {"atom": "N240", "bonds_angstrom": {"Al244": 1.894, "Ga251": 1.943, "Ga224": 1.951}, "bond_angles_degrees": [113.2, 115.6, 118.6], "iao_charge": -0.63, "iao_charge_in_the_clean_stack": -0.91}, {"atom": "N261", "bonds_angstrom": {"Al273": 1.907, "Ga281": 1.951, "Ga288": 1.951}, "bond_angles_degrees": [115.1, 116.8, 116.8], "iao_charge": -0.63, "iao_charge_in_the_clean_stack": -0.91}], "distances_across_the_defect_angstrom": {"N225–N261": 3.59, "N240–N261": 3.59, "N233–N261": 3.59, "N225–N240": 3.61, "N225–N233": 3.61, "N233–N240": 3.7}, "largest_move_of_a_host_atom_angstrom": {"within 5 Å": 0.27, "beyond": 0.03}, "hirshfeld_spins": {"N225": 0.75, "N240": -0.75, "N233": -0.75, "N261": 0.74}, "localised_orbitals": [{"eV": 1.16, "spin": "down", "filling": 0.0, "share_on_the_near_atoms": 0.81, "largest_shares": {"N261": 0.34, "N225": 0.34}}, {"eV": 1.2, "spin": "up", "filling": 0.0, "share_on_the_near_atoms": 0.83, "largest_shares": {"N240": 0.35, "N233": 0.34}}, {"eV": 1.62, "spin": "up", "filling": 0.0, "share_on_the_near_atoms": 0.83, "largest_shares": {"N233": 0.37, "N240": 0.36}}], "included_correction_for_periodic_images_eV": 0.1, "near_atoms_angstrom": {"N225": [-1.79, -1.03, -0.75], "N261": [-0.02, -0.01, 2.2], "N240": [-0.03, 2.12, -0.69], "N233": [1.82, -1.09, -0.69], "N197": [-0.02, -0.01, -3.15], "Ga281": [1.65, -0.95, 2.58], "Ga288": [0.0, 1.9, 2.58], "Al273": [-1.64, -0.95, 2.59], "Ga224": [0.0, 1.85, -2.62], "Ga217": [1.6, -0.93, -2.62], "Ga253": [-3.21, 0.03, 0.02], "Ga249": [-1.58, -2.8, 0.02], "Al209": [-1.59, -0.92, -2.64], "Ga251": [1.65, 2.79, 0.02], "Ga254": [3.24, 0.03, 0.02], "Al244": [-1.65, 2.8, 0.02], "Al241": [1.6, -2.83, 0.02]}}, "change of HSE06's formation energy in a cell of twice the area, eV": -0.01, "higher_forms_without_the_electronic_search": {"r²SCAN": [{"eV_higher": 1.05, "net_spin_moment_mu_B": 0, "new_bonds_angstrom": {"Ga224–Ga251": 2.81, "N225–N240": 1.42, "N240–N261": 1.37}, "broken_bonds_angstrom": {"Ga224–N240": 3.37, "N240–Al244": 3.18, "N240–Ga251": 3.39}}, {"eV_higher": 1.09, "net_spin_moment_mu_B": 0, "new_bonds_angstrom": {"N225–N240": 1.25}, "broken_bonds_angstrom": {"N225–Ga249": 3.39, "N240–Ga251": 3.37}}, {"eV_higher": 1.31, "net_spin_moment_mu_B": 2, "new_bonds_angstrom": {"N225–N240": 1.47, "N240–N261": 1.45}, "broken_bonds_angstrom": {"Ga224–N240": 3.47, "N240–Al244": 2.87, "N240–Ga251": 3.48}}, {"eV_higher": 1.39, "net_spin_moment_mu_B": 0}, {"eV_higher": 2.26, "net_spin_moment_mu_B": 4, "new_bonds_angstrom": {"N225–N240": 1.32}, "broken_bonds_angstrom": {"Al209–N225": 3.02, "N225–Ga249": 3.66, "N225–Ga253": 2.74}}]}}, {"charge": "0", "formation_energy_eV": {"HSE06": 7.85, "HISS": 8.12, "r²SCAN": 7.44}, "in_HSE06": {"net_spin_moment_mu_B": 3, "atoms": [{"atom": "N225", "bonds_angstrom": {"Al209": 1.875, "Ga253": 1.916, "Ga249": 1.917}, "bond_angles_degrees": [114.0, 115.0, 115.0], "iao_charge": -0.72, "iao_charge_in_the_clean_stack": -0.91}, {"atom": "N233", "bonds_angstrom": {"Al241": 1.874, "Ga254": 1.922, "Ga217": 1.926}, "bond_angles_degrees": [112.5, 114.9, 117.8], "iao_charge": -0.7, "iao_charge_in_the_clean_stack": -0.91}, {"atom": "N240", "bonds_angstrom": {"Al244": 1.874, "Ga251": 1.923, "Ga224": 1.927}, "bond_angles_degrees": [112.5, 114.9, 117.9], "iao_charge": -0.7, "iao_charge_in_the_clean_stack": -0.91}, {"atom": "N261", "bonds_angstrom": {"Al273": 1.878, "Ga281": 1.925, "Ga288": 1.925}, "bond_angles_degrees": [114.2, 116.0, 116.0], "iao_charge": -0.73, "iao_charge_in_the_clean_stack": -0.91}], "distances_across_the_defect_angstrom": {"N225–N261": 3.47, "N233–N261": 3.49, "N240–N261": 3.49, "N225–N233": 3.52, "N225–N240": 3.52, "N233–N240": 3.61}, "largest_move_of_a_host_atom_angstrom": {"within 5 Å": 0.22, "beyond": 0.02}, "hirshfeld_spins": {"N240": 0.62, "N233": 0.62, "N225": 0.59, "N261": 0.57}, "hyperfine_couplings_MHz": [{"atom": "N240", "isotope": "N-14", "isotropic": 11.6, "principal_values": [0.6, 0.7, 33.4]}, {"atom": "N233", "isotope": "N-14", "isotropic": 11.6, "principal_values": [0.7, 0.9, 33.2]}, {"atom": "N225", "isotope": "N-14", "isotropic": 12.0, "principal_values": [1.6, 1.7, 32.6]}, {"atom": "N261", "isotope": "N-14", "isotropic": 11.8, "principal_values": [1.7, 1.8, 31.9]}], "localised_orbitals": [{"eV": 0.4, "spin": "down", "filling": 1.0, "share_on_the_near_atoms": 0.77, "largest_shares": {"N261": 0.19, "N225": 0.18, "N233": 0.15, "N240": 0.15}}, {"eV": 1.71, "spin": "down", "filling": 0.0, "share_on_the_near_atoms": 0.83, "largest_shares": {"N225": 0.27, "N233": 0.23, "N261": 0.13, "N240": 0.11}}, {"eV": 1.76, "spin": "down", "filling": 0.0, "share_on_the_near_atoms": 0.82, "largest_shares": {"N261": 0.31, "N240": 0.3, "N225": 0.06, "N233": 0.06}}, {"eV": 1.82, "spin": "down", "filling": 0.0, "share_on_the_near_atoms": 0.83, "largest_shares": {"N233": 0.28, "N225": 0.21, "N240": 0.16, "N261": 0.08}}], "included_correction_for_periodic_images_eV": 0.0, "near_atoms_angstrom": {"N225": [-1.74, -1.0, -0.72], "N261": [-0.03, -0.02, 2.14], "N240": [-0.03, 2.07, -0.67], "N233": [1.78, -1.06, -0.67], "Ga281": [1.61, -0.93, 2.55], "Ga288": [0.0, 1.86, 2.55], "Al273": [-1.61, -0.93, 2.56], "Al209": [-1.58, -0.91, -2.59], "Ga217": [1.59, -0.92, -2.58], "Ga224": [0.0, 1.84, -2.58], "N197": [-0.02, -0.01, -3.17], "Ga253": [-3.18, 0.02, 0.02], "Ga249": [-1.57, -2.76, 0.02], "Ga251": [1.63, 2.77, 0.02], "Ga254": [3.21, 0.02, 0.02], "Al244": [-1.63, 2.77, 0.02], "Al241": [1.59, -2.8, 0.02]}}, "change of HSE06's formation energy in a cell of twice the area, eV": 0.0, "higher_forms_without_the_electronic_search": {"HSE06": [{"eV_higher": 0.08, "net_spin_moment_mu_B": 1}], "r²SCAN": [{"eV_higher": 0.15, "net_spin_moment_mu_B": 1}, {"eV_higher": 2.05, "net_spin_moment_mu_B": 1, "new_bonds_angstrom": {"Ga224–Ga251": 2.77, "N225–N240": 1.47, "N240–N261": 1.46}, "broken_bonds_angstrom": {"Ga224–N240": 3.32, "N240–Al244": 2.81, "N240–Ga251": 3.36}}]}}, {"charge": "−1", "formation_energy_eV": {"HSE06": 9.16, "HISS": 9.7, "r²SCAN": 8.3}, "in_HSE06": {"net_spin_moment_mu_B": 2, "atoms": [{"atom": "N225", "bonds_angstrom": {"Al209": 1.886, "Ga253": 1.923, "Ga249": 1.925}, "bond_angles_degrees": [115.9, 116.1, 116.3], "iao_charge": -0.63, "iao_charge_in_the_clean_stack": -0.91}, {"atom": "N233", "bonds_angstrom": {"Al241": 1.807, "Ga254": 1.866, "Ga217": 1.871}, "bond_angles_degrees": [109.6, 113.2, 117.0], "iao_charge": -0.97, "iao_charge_in_the_clean_stack": -0.91}, {"atom": "N240", "bonds_angstrom": {"Al244": 1.805, "Ga251": 1.867, "Ga224": 1.871}, "bond_angles_degrees": [109.5, 113.3, 116.9], "iao_charge": -0.97, "iao_charge_in_the_clean_stack": -0.91}, {"atom": "N261", "bonds_angstrom": {"Al273": 1.886, "Ga281": 1.934, "Ga288": 1.934}, "bond_angles_degrees": [115.8, 117.6, 117.7], "iao_charge": -0.64, "iao_charge_in_the_clean_stack": -0.91}], "distances_across_the_defect_angstrom": {"N240–N261": 3.47, "N233–N261": 3.48, "N225–N240": 3.5, "N225–N233": 3.51, "N233–N240": 3.53, "N225–N261": 3.58}, "largest_move_of_a_host_atom_angstrom": {"within 5 Å": 0.25, "beyond": 0.02}, "hirshfeld_spins": {"N225": 0.73, "N261": 0.72}, "hyperfine_couplings_MHz": [{"atom": "N225", "isotope": "N-14", "isotropic": 17.4, "principal_values": [-1.7, -1.6, 55.4]}, {"atom": "N261", "isotope": "N-14", "isotropic": 17.3, "principal_values": [-1.6, -1.6, 55.0]}, {"atom": "Al209", "isotope": "Al-27", "isotropic": -13.9, "principal_values": [-14.6, -14.5, -12.7]}, {"atom": "N233", "isotope": "N-14", "isotropic": 3.9, "principal_values": [1.9, 2.1, 7.8]}], "localised_orbitals": [{"eV": 0.38, "spin": "up", "filling": 1.0, "share_on_the_near_atoms": 0.74, "largest_shares": {"N233": 0.3, "N240": 0.3}}, {"eV": 0.41, "spin": "down", "filling": 1.0, "share_on_the_near_atoms": 0.74, "largest_shares": {"N240": 0.27, "N233": 0.27, "N261": 0.05, "N225": 0.04}}, {"eV": 0.74, "spin": "up", "filling": 1.0, "share_on_the_near_atoms": 0.77, "largest_shares": {"N240": 0.33, "N233": 0.32}}, {"eV": 1.02, "spin": "down", "filling": 1.0, "share_on_the_near_atoms": 0.8, "largest_shares": {"N233": 0.34, "N240": 0.34}}, {"eV": 2.12, "spin": "down", "filling": 0.0, "share_on_the_near_atoms": 0.82, "largest_shares": {"N261": 0.38, "N225": 0.23, "N233": 0.06, "N240": 0.06}}, {"eV": 2.42, "spin": "down", "filling": 0.0, "share_on_the_near_atoms": 0.83, "largest_shares": {"N225": 0.44, "N261": 0.28}}], "included_correction_for_periodic_images_eV": 0.1, "near_atoms_angstrom": {"N240": [-0.05, 2.0, -0.62], "N233": [1.72, -1.05, -0.62], "N225": [-1.79, -1.03, -0.74], "N261": [-0.03, -0.02, 2.21], "Ga224": [0.0, 1.83, -2.48], "Ga217": [1.59, -0.92, -2.48], "Ga251": [1.56, 2.73, -0.02], "Ga254": [3.15, -0.02, -0.02], "Ga288": [0.0, 1.89, 2.53], "Ga281": [1.64, -0.95, 2.53], "N197": [-0.02, -0.01, -3.16], "Al209": [-1.57, -0.91, -2.61], "Al244": [-1.57, 2.77, -0.01], "Ga253": [-3.19, 0.05, 0.02], "Al273": [-1.63, -0.94, 2.57], "Al241": [1.62, -2.75, -0.01], "Ga249": [-1.55, -2.79, 0.02]}}, "change of HSE06's formation energy in a cell of twice the area, eV": -0.01, "higher_forms_without_the_electronic_search": {"r²SCAN": [{"eV_higher": 0.62, "net_spin_moment_mu_B": 0}]}}, {"charge": "−2", "formation_energy_eV": {"HSE06": 10.83, "HISS": 11.79, "r²SCAN": 9.52}, "in_HSE06": {"net_spin_moment_mu_B": 1, "atoms": [{"atom": "N225", "bonds_angstrom": {"Al209": 1.881, "Ga253": 1.921, "Ga249": 1.924}, "bond_angles_degrees": [115.7, 116.9, 117.1], "iao_charge": -0.62, "iao_charge_in_the_clean_stack": -0.91}, {"atom": "N233", "bonds_angstrom": {"Al241": 1.8, "Ga217": 1.851, "Ga254": 1.858}, "bond_angles_degrees": [111.3, 115.0, 117.0], "iao_charge": -0.98, "iao_charge_in_the_clean_stack": -0.91}, {"atom": "N240", "bonds_angstrom": {"Al244": 1.798, "Ga224": 1.851, "Ga251": 1.86}, "bond_angles_degrees": [111.1, 115.1, 116.8], "iao_charge": -0.98, "iao_charge_in_the_clean_stack": -0.91}, {"atom": "N261", "bonds_angstrom": {"Al273": 1.798, "Ga288": 1.857, "Ga281": 1.857}, "bond_angles_degrees": [114.7, 117.5, 117.5], "iao_charge": -0.98, "iao_charge_in_the_clean_stack": -0.91}], "distances_across_the_defect_angstrom": {"N240–N261": 3.52, "N233–N261": 3.52, "N225–N240": 3.54, "N225–N233": 3.55, "N225–N261": 3.57, "N233–N240": 3.59}, "largest_move_of_a_host_atom_angstrom": {"within 5 Å": 0.25, "beyond": 0.1}, "hirshfeld_spins": {"N225": 0.74}, "hyperfine_couplings_MHz": [{"atom": "N225", "isotope": "N-14", "isotropic": 35.2, "principal_values": [-3.6, -3.1, 112.3]}, {"atom": "Ga253", "isotope": "Ga-69", "isotropic": -105.3, "principal_values": [-106.8, -106.3, -102.7]}, {"atom": "Ga249", "isotope": "Ga-69", "isotropic": -101.8, "principal_values": [-103.6, -102.7, -99.2]}, {"atom": "Al209", "isotope": "Al-27", "isotropic": -28.6, "principal_values": [-30.2, -29.7, -25.9]}], "localised_orbitals": [{"eV": 1.23, "spin": "up", "filling": 1.0, "share_on_the_near_atoms": 0.79, "largest_shares": {"N233": 0.31, "N240": 0.28, "N261": 0.1}}, {"eV": 1.26, "spin": "up", "filling": 1.0, "share_on_the_near_atoms": 0.78, "largest_shares": {"N261": 0.35, "N240": 0.18, "N233": 0.16}}, {"eV": 1.31, "spin": "down", "filling": 1.0, "share_on_the_near_atoms": 0.79, "largest_shares": {"N240": 0.3, "N233": 0.26, "N261": 0.13}}, {"eV": 1.34, "spin": "down", "filling": 1.0, "share_on_the_near_atoms": 0.79, "largest_shares": {"N261": 0.32, "N233": 0.2, "N240": 0.16}}, {"eV": 2.65, "spin": "down", "filling": 0.0, "share_on_the_near_atoms": 0.83, "largest_shares": {"N225": 0.68}}], "included_correction_for_periodic_images_eV": 0.37, "near_atoms_angstrom": {"N240": [-0.05, 2.04, -0.65], "N233": [1.75, -1.07, -0.65], "N261": [-0.04, -0.03, 2.19], "N225": [-1.79, -1.04, -0.75], "Ga288": [0.0, 1.8, 2.51], "Ga281": [1.56, -0.91, 2.51], "Ga224": [0.0, 1.84, -2.49], "Ga217": [1.6, -0.93, -2.49], "Ga251": [1.56, 2.73, -0.01], "Ga254": [3.15, -0.02, -0.01], "Al273": [-1.56, -0.9, 2.58], "Ga253": [-3.17, 0.05, 0.04], "N197": [-0.01, -0.01, -3.17], "Al209": [-1.56, -0.91, -2.61], "Al244": [-1.56, 2.77, 0.0], "Ga249": [-1.55, -2.78, 0.04], "Al241": [1.62, -2.74, 0.0]}}, "change of HSE06's formation energy in a cell of twice the area, eV": 0.04, "higher_forms_without_the_electronic_search": {"r²SCAN": [{"eV_higher": 0.08, "net_spin_moment_mu_B": 1}]}}, {"charge": "−3", "formation_energy_eV": {"HSE06": 12.92, "HISS": 14.35, "r²SCAN": 11.12}, "in_HSE06": {"net_spin_moment_mu_B": 0, "atoms": [{"atom": "N225", "bonds_angstrom": {"Al209": 1.788, "Ga253": 1.84, "Ga249": 1.841}, "bond_angles_degrees": [114.4, 115.9, 115.9], "iao_charge": -0.99, "iao_charge_in_the_clean_stack": -0.91}, {"atom": "N233", "bonds_angstrom": {"Al241": 1.795, "Ga217": 1.846, "Ga254": 1.847}, "bond_angles_degrees": [112.0, 114.7, 118.3], "iao_charge": -0.99, "iao_charge_in_the_clean_stack": -0.91}, {"atom": "N240", "bonds_angstrom": {"Al244": 1.794, "Ga224": 1.847, "Ga251": 1.847}, "bond_angles_degrees": [112.0, 114.8, 118.1], "iao_charge": -0.99, "iao_charge_in_the_clean_stack": -0.91}, {"atom": "N261", "bonds_angstrom": {"Al273": 1.799, "Ga281": 1.848, "Ga288": 1.848}, "bond_angles_degrees": [116.7, 118.9, 119.0], "iao_charge": -0.99, "iao_charge_in_the_clean_stack": -0.91}], "distances_across_the_defect_angstrom": {"N225–N233": 3.53, "N225–N240": 3.53, "N240–N261": 3.59, "N233–N261": 3.59, "N225–N261": 3.61, "N233–N240": 3.62}, "largest_move_of_a_host_atom_angstrom": {"within 5 Å": 0.32, "beyond": 0.05}, "localised_orbitals": [{"eV": 0.9, "spin": "both", "filling": 1.0, "share_on_the_near_atoms": 0.71, "largest_shares": {"N261": 0.17, "N233": 0.15, "N225": 0.14, "N240": 0.14}}, {"eV": 1.59, "spin": "both", "filling": 1.0, "share_on_the_near_atoms": 0.77, "largest_shares": {"N261": 0.43, "N233": 0.13, "N225": 0.11}}, {"eV": 1.64, "spin": "both", "filling": 1.0, "share_on_the_near_atoms": 0.8, "largest_shares": {"N240": 0.39, "N233": 0.17, "N225": 0.1}}, {"eV": 1.75, "spin": "both", "filling": 1.0, "share_on_the_near_atoms": 0.79, "largest_shares": {"N225": 0.33, "N233": 0.23, "N240": 0.12}}], "included_correction_for_periodic_images_eV": 0.85, "near_atoms_angstrom": {"N225": [-1.75, -1.02, -0.73], "N240": [-0.03, 2.07, -0.65], "N233": [1.77, -1.07, -0.65], "N261": [-0.03, -0.02, 2.28], "Ga224": [0.0, 1.83, -2.48], "Ga217": [1.58, -0.92, -2.48], "Ga288": [0.0, 1.82, 2.51], "Ga281": [1.57, -0.91, 2.51], "Al209": [-1.58, -0.92, -2.51], "Ga253": [-3.11, -0.01, 0.0], "Ga249": [-1.57, -2.7, 0.0], "Al273": [-1.57, -0.91, 2.56], "Ga254": [3.15, -0.02, -0.01], "Ga251": [1.56, 2.74, -0.01], "Al244": [-1.56, 2.76, 0.0], "N197": [-0.02, -0.02, -3.17], "Al241": [1.61, -2.74, -0.01]}}, "change of HSE06's formation energy in a cell of twice the area, eV": 0.03}], "agreement_of_the_functionals": {"formation_energies_of_one_sign": "8 of 8"}, "run_times": ["r²SCAN relaxation in our DFT code, 24 runs (319 to 320 atoms): 90 to 1,168 s each on 16 vCPUs (AMD EPYC, AMD EPYC 9755, Intel Xeon, Intel Xeon 6975P-C).", "search of the defect's forms with the learned potential PET-MAD, 2 runs (319 atoms): 518 to 523 s each on 16 vCPUs (AMD EPYC).", "r²SCAN single point with a search for lower states in our DFT code, 13 runs (319 to 320 atoms): 120 to 1,214 s each on 32 vCPUs (AMD EPYC, AMD EPYC 9755, Intel Xeon).", "r²SCAN rough single points on the proposed forms in our DFT code, 4 runs (319 atoms): 236 to 308 s each on 16 vCPUs (AMD EPYC, Intel Xeon).", "r²SCAN relaxation in our DFT code, 27 runs (319 atoms): 169 to 1,705 s each on 32 vCPUs (AMD EPYC, Intel Xeon).", "r²SCAN relaxation in our DFT code, 4 runs (319 to 320 atoms): 13 to 21 s each on one H100.", "relaxations with a learned potential, and not DFT, 16 runs (319 atoms): 8 to 19 s each on one shared H100.", "HSE06 relaxation in our DFT code, 11 runs (319 to 320 atoms): 226 to 2,419 s each on 32 vCPUs (AMD EPYC, Intel Xeon).", "HSE06 single point with a search for lower states in our DFT code (320 atoms): 52 s on one H200.", "HSE06 single point with a search for lower states in our DFT code, 20 runs (319 atoms): 54 to 388 s each on one H100.", "HISS single point with a search for lower states in our DFT code, 8 runs (319 atoms): 69 to 211 s each on one H100.", "HISS single point with a search for lower states in our DFT code (320 atoms): 78 s on one H200.", "TASK single point with a search for lower states in our DFT code, 8 runs (319 atoms): 15 to 48 s each on one H100.", "TASK single point with a search for lower states in our DFT code (320 atoms): 158 s on 32 vCPUs (AMD EPYC).", "HSE06 relaxation in our DFT code (640 atoms): 900 s on 60 vCPUs (AMD EPYC).", "HSE06 relaxation in our DFT code, 8 runs (639 atoms): 53 to 162 s each on one H100."]}